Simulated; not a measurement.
{"formula": "AgZn3InS5", "space_group": "P1", "property": "electric field gradients and quadrupole couplings", "method": {"name": "r²SCAN", "program": "dft", "known_error": "In our tests on 74 crystals, 83 quadrupole couplings of various elements lay typically 10% from the measured ones, and within 25% four times in five, though small ones can be far off."}, "notes": ["The gradients are for atoms at rest. Vzz is the tensor's principal value of largest size. A coupling is the size of eQVzz/h, for the isotope's tabulated quadrupole moment Q (Stone, IAEA, INDC(NDS)-0833, 2021). A site's number counts its element's sites in the structure's order.", "Spin–orbit coupling is left out, which can move the gradients at and beside In. In our tests it moved some heavy elements' by next to nothing, and Bi's in Bi₂Se₃ by over half.", "The remaining notes are on the crystal's structure and ground state.", "r²SCAN puts Cu's and Ag's filled d levels too high, so such a compound's gap is typically 0.6 to 1.1 eV too narrow, and can close."], "caution": "Some of these results are doubtful; see the notes after them.", "values": {"sites": {"Ag1": {"Vzz_1e21_V_per_m2": 1.72, "asymmetry": 0.38}, "Ag2": {"Vzz_1e21_V_per_m2": -2.18, "asymmetry": 0.69}, "Zn1": {"Vzz_1e21_V_per_m2": -1.75, "asymmetry": 0.32, "isotope": "67Zn", "quadrupole_coupling_size_MHz": 5.17, "highest_NQR_line_MHz": 1.52}, "Zn2": {"Vzz_1e21_V_per_m2": -1.71, "asymmetry": 0.75, "isotope": "67Zn", "quadrupole_coupling_size_MHz": 5.06, "highest_NQR_line_MHz": 1.39}, "Zn3": {"Vzz_1e21_V_per_m2": 1.24, "asymmetry": 0.61, "isotope": "67Zn", "quadrupole_coupling_size_MHz": 3.65, "highest_NQR_line_MHz": 1.03}, "Zn4": {"Vzz_1e21_V_per_m2": 2.57, "asymmetry": 0.82, "isotope": "67Zn", "quadrupole_coupling_size_MHz": 7.57, "highest_NQR_line_MHz": 2.06}, "Zn5": {"Vzz_1e21_V_per_m2": 1.7, "asymmetry": 0.35, "isotope": "67Zn", "quadrupole_coupling_size_MHz": 5.03, "highest_NQR_line_MHz": 1.47}, "Zn6": {"Vzz_1e21_V_per_m2": -1.0, "asymmetry": 0.24, "isotope": "67Zn", "quadrupole_coupling_size_MHz": 2.94, "highest_NQR_line_MHz": 0.871}, "In1": {"Vzz_1e21_V_per_m2": 3.45, "asymmetry": 0.33, "Vzz_axis": "at 72° to its shortest bond (to S)", "isotope": "115In", "quadrupole_coupling_size_MHz": 64.3, "highest_NQR_line_MHz": 10.6}, "In2": {"Vzz_1e21_V_per_m2": 2.2, "asymmetry": 0.19, "Vzz_axis": "at 65° to its shortest bond (to S)", "isotope": "115In", "quadrupole_coupling_size_MHz": 41.0, "highest_NQR_line_MHz": 6.81}, "S1": {"Vzz_1e21_V_per_m2": 5.72, "asymmetry": 0.89, "isotope": "33S", "quadrupole_coupling_size_MHz": 9.6, "highest_NQR_line_MHz": 5.39}, "S2": {"Vzz_1e21_V_per_m2": -3.87, "asymmetry": 0.06, "isotope": "33S", "quadrupole_coupling_size_MHz": 6.49, "highest_NQR_line_MHz": 3.25}, "S3": {"Vzz_1e21_V_per_m2": 3.92, "asymmetry": 0.4, "isotope": "33S", "quadrupole_coupling_size_MHz": 6.57, "highest_NQR_line_MHz": 3.37}, "S4": {"Vzz_1e21_V_per_m2": 5.35, "asymmetry": 0.93, "isotope": "33S", "quadrupole_coupling_size_MHz": 8.97, "highest_NQR_line_MHz": 5.09}, "S5": {"Vzz_1e21_V_per_m2": 5.7, "asymmetry": 0.94, "isotope": "33S", "quadrupole_coupling_size_MHz": 9.56, "highest_NQR_line_MHz": 5.44}, "S6": {"Vzz_1e21_V_per_m2": 5.03, "asymmetry": 0.81, "isotope": "33S", "quadrupole_coupling_size_MHz": 8.44, "highest_NQR_line_MHz": 4.66}, "S7": {"Vzz_1e21_V_per_m2": 5.41, "asymmetry": 0.98, "isotope": "33S", "quadrupole_coupling_size_MHz": 9.07, "highest_NQR_line_MHz": 5.21}, "S8": {"Vzz_1e21_V_per_m2": -1.19, "asymmetry": 0.47, "isotope": "33S", "quadrupole_coupling_size_MHz": 1.99, "highest_NQR_line_MHz": 1.03}, "S9": {"Vzz_1e21_V_per_m2": 5.57, "asymmetry": 0.79, "isotope": "33S", "quadrupole_coupling_size_MHz": 9.35, "highest_NQR_line_MHz": 5.14}, "S10": {"Vzz_1e21_V_per_m2": 5.6, "asymmetry": 0.93, "isotope": "33S", "quadrupole_coupling_size_MHz": 9.4, "highest_NQR_line_MHz": 5.34}}}, "structure": {"cell": {"a": 6.433, "b": 6.788, "c": 10.397, "alpha": 70.85, "beta": 89.94, "gamma": 89.91}, "sites": [["Ag", "1a", 0, 0, 0], ["Ag", "1a", 0.4979, 0.5232, 0.604], ["Zn", "1a", 0.0014, 0.1951, 0.5918], ["Zn", "1a", 0.4952, 0.9399, 0.7925], ["Zn", "1a", 0.4967, 0.3375, 0.0076], ["Zn", "1a", 0.4956, 0.1285, 0.4065], ["Zn", "1a", 0.989, 0.3926, 0.2109], ["Zn", "1a", 0.9944, 0.8018, 0.4052], ["In", "1a", 0.4965, 0.7381, 0.1984], ["In", "1a", 0.9965, 0.6038, 0.8027], ["S", "1a", 0.3585, 0.816, 0.3966], ["S", "1a", 0.3603, 0.1774, 0.5981], ["S", "1a", 0.3605, 0.3876, 0.2069], ["S", "1a", 0.3804, 0.6025, 0.8178], ["S", "1a", 0.3933, 0.0186, 0.9888], ["S", "1a", 0.8581, 0.9506, 0.7847], ["S", "1a", 0.8593, 0.3463, 0.014], ["S", "1a", 0.8622, 0.1274, 0.4001], ["S", "1a", 0.8807, 0.7175, 0.2163], ["S", "1a", 0.8926, 0.5246, 0.5958]], "relaxed_in": "r²SCAN", "starting_structure": "a calculated one from the Materials Project"}, "ground_state": {"method": "r²SCAN", "program": "dft", "energy_above_hull_meV_per_atom": 14, "magnetic_order": "none"}, "notes_on_the_results": {"notes": ["By Löwdin's projections, In1's p orbital along the axis of Vzz holds 0.50 electrons, and the two across it 0.52 each on average; In2's p orbital along the axis of Vzz holds 0.50 electrons, and the two across it 0.53 each on average. These counts move charge from anions to cations, so they compare only between sites with like neighbours, and to about 0.03 electron. In our tests an imbalance of under 0.2 electron followed the gradient poorly.", "Where the asymmetry is near 1, Vzz's sign and axis say little."]}, "run_times": {"this_property": ["r²SCAN single point with electric field gradients (20 atoms, 90 k-points): 21 s on 16 vCPUs (AMD EPYC).", "r²SCAN single point (20 atoms, 90 k-points): 29 s on 16 vCPUs (AMD EPYC).", "Together these used 13 vCPU-minutes."]}}